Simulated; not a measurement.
{"material": "β-Al₀.₇₅In₀.₅Ga₀.₇₅O₃/β-Al₀.₇₅In₀.₂₅GaO₃ on β-Al₀.₇₅In₀.₅Ga₀.₇₅O₃(−201)", "family": "junctions of β-Ga₂O₃'s alloys", "design": {"substrate": "beta-Al0.75In0.5Ga0.75O3", "face": "-201", "first": "beta-Al0.75In0.5Ga0.75O3", "second": "beta-Al0.75In0.25GaO3"}, "junction": "β-Al₀.₇₅In₀.₅Ga₀.₇₅O₃/β-Al₀.₇₅In₀.₂₅GaO₃ on β-Al₀.₇₅In₀.₅Ga₀.₇₅O₃(−201)", "structure": "β-gallia", "substrate": "β-Al₀.₇₅In₀.₅Ga₀.₇₅O₃", "face": "(−201)", "method": {"program": "dft", "version": "0.2.0 for most permittivities and relaxations of superlattices", "settings": "PAW at 520 eV. Each layer is relaxed in r²SCAN as a strained bulk crystal. Its band edges are those of a dielectric-dependent hybrid, which is PBE0 with its share of exact exchange set once to the inverse of the layer's electronic permittivity in r²SCAN. r²SCAN adds the shifts from a finer k-mesh and from spin–orbit coupling. The potentials at the atoms of an r²SCAN superlattice line up the two layers, whose middles are held while the interfaces relax, and the barriers are the mean of its two interfaces'."}, "check_against_measurements": {"summary": "The barrier for electrons was compared with 10 measured junctions of β-(Al,Ga)₂O₃ on β-Ga₂O₃ (Bhuiyan et al., 2020, 2021 and 2023; Wakabayashi et al., 2018), each a valence offset from photoemission plus measured gaps, with up to 52% Al, which was rounded to eighths. Its mean error was 0.07 eV in a value and 0.12 eV in a change between two junctions, but nine of the ten come from one laboratory and are uncertain by 0.15 to 0.2 eV, and four are on (100), which isn't offered here since its calculated value depends by up to 0.2 eV on where the alloy's cell is cut. The barrier for holes, on which the type of alignment rests, failed its check, and the face's effect, alloys with In or more Al, other substrates and the gaps are unchecked.", "properties": {"barrier for electrons": {"bar": "met", "least_change_taken_as_resolved": "0.2 eV"}}, "failed": {"barrier for holes": "an error in a change of 0.133 eV, against a bar of 0.06 and 0.125 for predicting no change"}}, "warnings": "An alloy is one small ordered cell, the interfaces are undoped, and the atoms don't vibrate. Whether a layer could be grown, or would relax its strain, separate or take another structure, is untested.", "definitions": "The barrier for electrons is the second layer's conduction edge less the first's, and that for holes is the first's valence edge less the second's. Of the four methods, the last is the result, and the only one that the check against measurements speaks of. The substrate only sets the lattice in the plane. Strain is positive under tension, against a lattice that in an alloy is interpolated linearly between calculated ones.", "barriers_from_the_first_layer_into_the_second_eV": {"r²SCAN": {"electrons": 0.158, "holes": 0.139}, "HSE06": {"electrons": 0.176, "holes": 0.15}, "dielectric-dependent hybrid": {"electrons": 0.188, "holes": 0.16}, "that hybrid with spin–orbit coupling": {"electrons": 0.188, "holes": 0.16}}, "calculated_alignment": "straddling (type I)", "layers": [{"material": "β-Al₀.₇₅In₀.₅Ga₀.₇₅O₃", "is_an_ordered_model_of_an_alloy": true, "strains_along_the_cell_vectors_in_the_plane_percent": [0.0, 0.0], "principal_strains_in_the_plane_percent": [0.0, 0.0], "strain_along_the_growth_percent": 0.19, "mean_bonds_A": {"In–O": 2.14, "Al–O": 1.976, "Al–O in tetrahedra": 1.802, "Ga–O in tetrahedra": 1.841}, "electronic_permittivity_r2scan": 3.53, "share_of_exact_exchange": 0.283, "orbitals_of_the_edges_r2scan": {"valence": {"O 2p": 0.97, "Al 3p": 0.011, "Ga 4p": 0.005}, "conduction": {"O 2s": 0.272, "O 2p": 0.106, "In 5s": 0.235, "In 5p": 0.016, "Al 3s": 0.092, "Al 3p": 0.006, "Ga 4s": 0.267, "Ga 4p": 0.006}}, "gap_eV": {"r²SCAN": 2.835, "HSE06": 3.904, "dielectric-dependent hybrid": 4.955, "that hybrid with spin–orbit coupling": 4.957}, "structure_before_relaxing_A": {"symbols": ["O", "O", "O", "O", "O", "O", "O", "O", "O", "O", "O", "O", "In", "Al", "In", "Al", "Al", "Ga", "Ga", "Ga"], "cell": [[15.048914, 0.0, 0.0], [0.0, 3.084, 0.0], [3.455896, 0.0, 4.711415]], "positions": [[3.353391, 0.0, 1.022377], [10.877848, 1.542, 1.022377], [13.32614, 0.0, 1.036511], [5.801683, 1.542, 1.036511], [8.380074, 0.0, 1.248525], [15.904531, 1.542, 1.248525], [10.124736, 0.0, 3.46289], [2.600279, 1.542, 3.46289], [5.178669, 0.0, 3.674904], [12.703126, 1.542, 3.674904], [15.151418, 0.0, 3.689038], [7.626961, 1.542, 3.689038], [5.137366, 0.0, 0.028268], [12.661823, 1.542, 0.028268], [13.367444, 0.0, 4.683147], [5.842987, 1.542, 4.683147], [15.025032, 0.0, 1.813895], [7.500575, 1.542, 1.813895], [3.479778, 0.0, 2.89752], [11.004235, 1.542, 2.89752]]}, "structure_after_relaxing_A": {"symbols": ["O", "O", "O", "O", "O", "O", "O", "O", "O", "O", "O", "O", "In", "Al", "In", "Al", "Al", "Ga", "Ga", "Ga"], "cell": [[15.048914, 0.0, 0.0], [0.0, 3.084, 0.0], [3.494839, 0.0, 4.720564]], "positions": [[3.14277, 0.0, 1.072826], [11.17286, 1.542, 1.003584], [13.524986, -0.0, 0.927576], [5.766944, 1.542, 1.174625], [8.30814, 0.0, 1.329552], [15.851182, 1.542, 1.266978], [10.226531, -0.0, 3.366419], [2.638506, 1.542, 3.485523], [5.074484, 0.0, 3.829403], [12.75805, 1.542, 3.551724], [15.380001, -0.0, 3.596582], [7.385471, 1.542, 3.708648], [5.039123, 0.0, -0.014775], [12.844232, 1.542, -0.005639], [13.514876, -0.0, 4.710899], [5.701887, 1.542, 4.771973], [15.109181, -0.0, 1.789042], [7.434282, 1.542, 1.858262], [3.459353, 0.0, 2.928656], [11.104676, 1.542, 2.853784]]}}, {"material": "β-Al₀.₇₅In₀.₂₅GaO₃", "is_an_ordered_model_of_an_alloy": true, "strains_along_the_cell_vectors_in_the_plane_percent": [1.76, 1.55], "principal_strains_in_the_plane_percent": [1.55, 1.76], "strain_along_the_growth_percent": -1.38, "mean_bonds_A": {"In–O": 2.148, "Al–O": 1.967, "Ga–O in tetrahedra": 1.855}, "electronic_permittivity_r2scan": 3.52, "share_of_exact_exchange": 0.284, "orbitals_of_the_edges_r2scan": {"valence": {"O 2p": 0.983, "Ga 3d": 0.009}, "conduction": {"O 2s": 0.29, "O 2p": 0.07, "In 5s": 0.157, "Al 3s": 0.13, "Ga 4s": 0.342, "Ga 4p": 0.006}}, "gap_eV": {"r²SCAN": 3.132, "HSE06": 4.23, "dielectric-dependent hybrid": 5.304, "that hybrid with spin–orbit coupling": 5.305}, "structure_before_relaxing_A": {"symbols": ["O", "O", "O", "O", "O", "O", "O", "O", "O", "O", "O", "O", "In", "Al", "Al", "Al", "Ga", "Ga", "Ga", "Ga"], "cell": [[15.048914, 0.0, 0.0], [0.0, 3.084, 0.0], [3.386167, 0.0, 4.62645]], "positions": [[3.33826, 0.0, 1.00394], [10.862717, 1.542, 1.00394], [13.3108, 0.0, 1.017819], [5.786343, 1.542, 1.017819], [8.361596, 0.0, 1.226009], [15.886053, 1.542, 1.226009], [10.073486, 0.0, 3.400441], [2.549029, 1.542, 3.400441], [5.124281, 0.0, 3.608631], [12.648738, 1.542, 3.608631], [15.096821, 0.0, 3.622511], [7.572364, 1.542, 3.622511], [5.136948, 0.0, 0.027759], [12.661405, 1.542, 0.027759], [13.298134, 0.0, 4.598692], [5.773677, 1.542, 4.598692], [14.998186, 0.0, 1.781183], [7.473729, 1.542, 1.781183], [3.436895, 0.0, 2.845267], [10.961352, 1.542, 2.845267]]}, "structure_after_relaxing_A": {"symbols": ["O", "O", "O", "O", "O", "O", "O", "O", "O", "O", "O", "O", "In", "Al", "Al", "Al", "Ga", "Ga", "Ga", "Ga"], "cell": [[15.048914, 0.0, 0.0], [0.0, 3.084, 0.0], [3.520254, 0.0, 4.607846]], "positions": [[3.166546, -0.0, 1.017306], [10.991771, 1.542, 0.956376], [13.30908, 0.0, 0.960038], [5.937022, 1.542, 1.107535], [8.567626, -0.0, 1.217346], [15.853351, 1.542, 1.190795], [10.389394, 0.0, 3.345213], [2.533839, 1.542, 3.435356], [5.06573, -0.0, 3.68016], [12.870095, 1.542, 3.684375], [15.190644, 0.0, 3.619872], [7.475563, 1.542, 3.562181], [5.113962, -0.0, -0.019653], [12.640262, 1.542, -0.000901], [13.544208, -0.0, 4.604998], [5.754726, 1.542, 4.584013], [14.992853, -0.0, 1.743308], [7.648546, 1.542, 1.69813], [3.395118, -0.0, 2.880884], [11.251339, 1.542, 2.811127]]}}], "superlattice": {"thicknesses_A": {"β-Al₀.₇₅In₀.₂₅GaO₃": 13.8, "β-Al₀.₇₅In₀.₅Ga₀.₇₅O₃": 14.2}, "atoms_held": [1, 4, 7, 10, 13, 16, 19, 22, 25, 28, 31, 34, 37, 40, 43, 46, 49, 52, 55, 58, 61, 64, 67, 70, 73, 76, 79, 82, 85, 88, 91, 94, 97, 100, 103, 106, 109, 112, 115, 118], "structure_before_relaxing_A": {"symbols": ["O", "O", "O", "O", "O", "O", "O", "O", "O", "O", "O", "O", "O", "O", "O", "O", "O", "O", "O", "O", "O", "O", "O", "O", "O", "O", "O", "O", "O", "O", "O", "O", "O", "O", "O", "O", "In", "In", "In", "Al", "Al", "Al", "Al", "Al", "Al", "Al", "Al", "Al", "Ga", "Ga", "Ga", "Ga", "Ga", "Ga", "Ga", "Ga", "Ga", "Ga", "Ga", "Ga", "O", "O", "O", "O", "O", "O", "O", "O", "O", "O", "O", "O", "O", "O", "O", "O", "O", "O", "O", "O", "O", "O", "O", "O", "O", "O", "O", "O", "O", "O", "O", "O", "O", "O", "O", "O", "In", "In", "In", "Al", "Al", "Al", "In", "In", "In", "Al", "Al", "Al", "Al", "Al", "Al", "Ga", "Ga", "Ga", "Ga", "Ga", "Ga", "Ga", "Ga", "Ga"], "cell": [[15.048914, 0.0, 0.0], [0.0, 3.084, 0.0], [5.996365, 0.0, 27.98523]], "positions": [[3.166546, 0.0, 1.017306], [6.6868, 0.0, 5.625152], [10.207054, 0.0, 10.232998], [10.991771, 1.542, 0.956376], [14.512025, 1.542, 5.564222], [2.983365, 1.542, 10.172068], [13.30908, 0.0, 0.960038], [1.78042, 0.0, 5.567884], [5.300674, 0.0, 10.17573], [5.937022, 1.542, 1.107535], [9.457276, 1.542, 5.715381], [12.97753, 1.542, 10.323227], [8.567626, 0.0, 1.217346], [12.08788, 0.0, 5.825192], [15.608134, 0.0, 10.433038], [0.804437, 1.542, 1.190795], [4.324691, 1.542, 5.798641], [7.844945, 1.542, 10.406487], [10.389394, 0.0, 3.345213], [13.909648, 0.0, 7.953059], [17.429902, 0.0, 12.560905], [2.533839, 1.542, 3.435356], [6.054093, 1.542, 8.043202], [9.574347, 1.542, 12.651048], [5.06573, 0.0, 3.68016], [8.585984, 0.0, 8.288006], [12.106238, 0.0, 12.895852], [12.870095, 1.542, 3.684375], [16.390349, 1.542, 8.292221], [4.861689, 1.542, 12.900067], [15.190644, 0.0, 3.619872], [3.661984, 0.0, 8.227718], [7.182238, 0.0, 12.835564], [7.475563, 1.542, 3.562181], [10.995817, 1.542, 8.170027], [14.516071, 1.542, 12.777873], [11.110327, 0.0, 27.965577], [8.634216, 0.0, 4.588193], [12.15447, 0.0, 9.196039], [18.636627, 1.542, 27.984329], [1.111602, 1.542, 4.606945], [4.631856, 1.542, 9.214791], [13.544208, 0.0, 4.604998], [2.015548, 0.0, 9.212844], [5.535802, 0.0, 13.82069], [5.754726, 1.542, 4.584013], [9.27498, 1.542, 9.191859], [12.795234, 1.542, 13.799705], [14.992853, 0.0, 1.743308], [3.464193, 0.0, 6.351154], [6.984447, 0.0, 10.959], [7.648546, 1.542, 1.69813], [11.1688, 1.542, 6.305976], [14.689054, 1.542, 10.913822], [3.395118, 0.0, 2.880884], [6.915372, 0.0, 7.48873], [10.435626, 0.0, 12.096576], [11.251339, 1.542, 2.811127], [14.771593, 1.542, 7.418973], [3.242933, 1.542, 12.026819], [13.703532, 0.0, 14.896364], [17.198371, 0.0, 19.616928], [5.644296, 0.0, 24.337492], [6.684708, 1.542, 14.827122], [10.179547, 1.542, 19.547686], [13.674386, 1.542, 24.26825], [9.036834, 0.0, 14.751114], [12.531673, 0.0, 19.471678], [16.026512, 0.0, 24.192242], [16.327706, 1.542, 14.998163], [4.773631, 1.542, 19.718727], [8.26847, 1.542, 24.439291], [3.819988, 0.0, 15.15309], [7.314827, 0.0, 19.873654], [10.809666, 0.0, 24.594218], [11.36303, 1.542, 15.090516], [14.857869, 1.542, 19.81108], [18.352708, 1.542, 24.531644], [5.738379, 0.0, 17.189957], [9.233218, 0.0, 21.910521], [12.728057, 0.0, 26.631085], [13.199268, 1.542, 17.309061], [16.694107, 1.542, 22.029625], [20.188946, 1.542, 26.750189], [15.635246, 0.0, 17.652941], [19.130085, 0.0, 22.373505], [7.57601, 0.0, 27.094069], [8.269898, 1.542, 17.375262], [11.764737, 1.542, 22.095826], [15.259576, 1.542, 26.81639], [10.891849, 0.0, 17.42012], [14.386688, 0.0, 22.140684], [17.881527, 0.0, 26.861248], [17.946233, 1.542, 17.532186], [6.392158, 1.542, 22.25275], [9.886997, 1.542, 26.973314], [15.599885, 0.0, 13.808763], [4.04581, 0.0, 18.529327], [7.540649, 0.0, 23.249891], [8.35608, 1.542, 13.817899], [11.850919, 1.542, 18.538463], [15.345758, 1.542, 23.259027], [9.026724, 0.0, 18.534437], [12.521563, 0.0, 23.255001], [16.016402, 0.0, 27.975565], [16.262649, 1.542, 18.595511], [19.757488, 1.542, 23.316075], [2.207048, 1.542, 0.051409], [10.621029, 0.0, 15.61258], [14.115868, 0.0, 20.333144], [17.610707, 0.0, 25.053708], [17.995044, 1.542, 15.6818], [6.440969, 1.542, 20.402364], [9.935808, 1.542, 25.122928], [14.020115, 0.0, 16.752194], [17.514954, 0.0, 21.472758], [5.960879, 0.0, 26.193322], [6.616524, 1.542, 16.677322], [10.111363, 1.542, 21.397886], [13.606202, 1.542, 26.11845]]}, "structure_after_relaxing_A": {"symbols": ["O", "O", "O", "O", "O", "O", "O", "O", "O", "O", "O", "O", "O", "O", "O", "O", "O", "O", "O", "O", "O", "O", "O", "O", "O", "O", "O", "O", "O", "O", "O", "O", "O", "O", "O", "O", "In", "In", "In", "Al", "Al", "Al", "Al", "Al", "Al", "Al", "Al", "Al", "Ga", "Ga", "Ga", "Ga", "Ga", "Ga", "Ga", "Ga", "Ga", "Ga", "Ga", "Ga", "O", "O", "O", "O", "O", "O", "O", "O", "O", "O", "O", "O", "O", "O", "O", "O", "O", "O", "O", "O", "O", "O", "O", "O", "O", "O", "O", "O", "O", "O", "O", "O", "O", "O", "O", "O", "In", "In", "In", "Al", "Al", "Al", "In", "In", "In", "Al", "Al", "Al", "Al", "Al", "Al", "Ga", "Ga", "Ga", "Ga", "Ga", "Ga", "Ga", "Ga", "Ga"], "cell": [[15.048914, 0.0, 0.0], [0.0, 3.084, 0.0], [5.996365, 0.0, 27.98523]], "positions": [[3.144675, -0.0, 1.031904], [6.6868, 0.0, 5.625152], [10.21445, 0.0, 10.239877], [11.190546, 1.542, 0.969907], [14.512025, 1.542, 5.564222], [2.988496, 1.542, 10.181911], [13.410529, 0.0, 0.871828], [1.78042, 0.0, 5.567884], [5.317612, 0.0, 10.189495], [5.78795, 1.542, 1.110467], [9.457276, 1.542, 5.715381], [12.985457, 1.542, 10.332543], [8.32974, -0.0, 1.292634], [12.08788, 0.0, 5.825192], [15.608794, 0.0, 10.438901], [0.834573, 1.542, 1.20939], [4.324691, 1.542, 5.798641], [7.847311, 1.542, 10.414627], [10.368673, -0.0, 3.281582], [13.909648, 0.0, 7.953059], [17.424157, 0.0, 12.57953], [2.541328, 1.542, 3.446577], [6.054093, 1.542, 8.043202], [9.576112, 1.542, 12.651198], [5.074314, 0.0, 3.68409], [8.585984, 0.0, 8.288006], [12.100526, 0.0, 12.944172], [12.885524, 1.542, 3.699361], [16.390349, 1.542, 8.292221], [4.8583, 1.542, 12.91847], [15.194583, 0.0, 3.623016], [3.661984, 0.0, 8.227718], [7.198526, 0.0, 12.883449], [7.438187, 1.542, 3.620896], [10.995817, 1.542, 8.170027], [14.520529, 1.542, 12.802376], [11.040397, -0.0, 27.931498], [8.634216, 0.0, 4.588193], [12.155577, 0.0, 9.212088], [18.782799, 1.542, 27.882217], [1.111602, 1.542, 4.606945], [4.645611, 1.542, 9.235814], [13.561909, 0.0, 4.623342], [2.015548, 0.0, 9.212844], [5.537936, 0.0, 13.831509], [5.75051, 1.542, 4.615607], [9.27498, 1.542, 9.191859], [12.780405, 1.542, 13.858255], [15.029085, 0.0, 1.743151], [3.464193, 0.0, 6.351154], [7.003051, 0.0, 11.003829], [7.452754, 1.542, 1.779561], [11.1688, 1.542, 6.305976], [14.69429, 1.542, 10.939428], [3.403371, 0.0, 2.88732], [6.915372, 0.0, 7.48873], [10.437402, 0.0, 12.116348], [11.287167, 1.542, 2.829366], [14.771593, 1.542, 7.418973], [3.238286, 1.542, 12.0431], [13.734265, 0.0, 14.880691], [17.198371, 0.0, 19.616928], [5.638252, -0.0, 24.327551], [6.502188, 1.542, 14.810686], [10.179547, 1.542, 19.547686], [13.674817, 1.542, 24.257309], [8.957512, -0.0, 14.816077], [12.531673, 0.0, 19.471678], [16.011691, -0.0, 24.176502], [16.479298, 1.542, 14.985143], [4.773631, 1.542, 19.718727], [8.256995, 1.542, 24.430027], [4.060492, 0.0, 15.076682], [7.314827, 0.0, 19.873654], [10.807281, -0.0, 24.582333], [11.343362, 1.542, 15.077665], [14.857869, 1.542, 19.81108], [18.34575, 1.542, 24.517252], [5.760449, 0.0, 17.254206], [9.233218, 0.0, 21.910521], [12.742411, -0.0, 26.606957], [13.19492, 1.542, 17.299471], [16.694107, 1.542, 22.029625], [20.194663, 1.542, 26.737125], [15.631201, -0.0, 17.650556], [19.130085, 0.0, 22.373505], [7.588032, -0.0, 27.048045], [8.251597, 1.542, 17.353554], [11.764737, 1.542, 22.095826], [15.275921, 1.542, 26.804156], [10.887805, -0.0, 17.417666], [14.386688, 0.0, 22.140684], [17.871856, -0.0, 26.813938], [17.990786, 1.542, 17.470564], [6.392158, 1.542, 22.25275], [9.889046, 1.542, 26.942554], [15.674549, 0.0, 13.831088], [4.04581, 0.0, 18.529327], [7.538858, -0.0, 23.23244], [8.222748, 1.542, 13.911396], [11.850919, 1.542, 18.538463], [15.332837, 1.542, 23.238042], [9.010481, -0.0, 18.515305], [12.521563, 0.0, 23.255001], [16.022798, 0.0, 27.974236], [16.266297, 1.542, 18.570759], [19.757488, 1.542, 23.316075], [2.226437, 1.542, -0.003804], [10.59274, -0.0, 15.613554], [14.115868, 0.0, 20.333144], [17.594047, -0.0, 25.012158], [18.187931, 1.542, 15.59877], [6.440969, 1.542, 20.402364], [9.929525, 1.542, 25.092337], [14.01662, -0.0, 16.745963], [17.514954, 0.0, 21.472758], [5.966951, -0.0, 26.169558], [6.578485, 1.542, 16.662653], [10.111363, 1.542, 21.397886], [13.624233, 1.542, 26.103903]]}}, "run_times": ["r²SCAN relaxation of a strained layer in the DFT code, 2 runs (20 atoms): 35 s each on 16 vCPUs (AMD EPYC).", "r²SCAN bands and permittivity of a strained layer in the DFT code, 2 runs (20 atoms): 46 to 65 s each on 16 vCPUs (AMD EPYC).", "r²SCAN, HSE06, dielectric-dependent hybrid and spin–orbit levels of a strained layer in the DFT code, 2 runs (20 atoms): 48 to 60 s each on 16 vCPUs (AMD EPYC, Intel Xeon).", "r²SCAN relaxation of the superlattice (120 atoms): 79 s on 16 vCPUs (AMD EPYC)."]}